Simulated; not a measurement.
{"property": "adsorption energy", "adsorbate": "pyridine", "adsorbate_name": "pyridine", "adsorbate_formula": "C5H5N", "surface": "W(110), with half a layer of O in threefold hollows (2×1)", "series": ["Adsorption of aromatic rings on W(110), with half a layer of O in threefold hollows (2×1), changing the ring", "Adsorption of pyridine on metals with adsorbed O, changing the metal, with its usual cover of O"], "definition": "The energy of the slab with one adsorbate, less those of the relaxed clean slab and the free adsorbate, so that a negative one means binding. It has no zero-point, thermal or spin–orbit term.", "method": "Plane-wave PAW DFT, with a dipole correction and Gaussian smearing of 0.2 eV, extrapolated to none. r²SCAN+rVV10 relaxed the slabs at a cutoff of 570 eV with a Γ-centred 3×3 mesh. rev-vdW-DF2 and vdW-DF2 each relaxed the lowest structure and its references again, with no search of its own (so a looser form may be lower in it) and with the slab scaled to its own lattice, at 510 eV (570 for vdW-DF2). The free adsorbate is in a box, at Γ with 0.01 eV of smearing, relaxed from a conformer that the learned potential OrbMol chose. The DFT code's cutoffs are the middle of a smooth edge, and its single points have its search for lower electronic states. The slab's runs have no spin.", "slab": "The slab was cut from the bulk crystal, with 4 atomic layers. The lowest 2 are held at the bulk's places. Its cell has 64 W and 8 O, and one adsorbate on one side, which is 0.88 per nm².", "search": "The learned potential PET-MAD with D3 and another learned potential proposed poses from 240 starts and 64 further moves. DFT took a few steps in 10 trials, and went on to relax 4. The search was for the whole molecule, and didn't look for its reactions, whose products may lie much lower. Starts were put in contact, so a barrier may lie between the gas and a structure here.", "known_errors": "This sort of face wasn't checked against measurements. On others r²SCAN+rVV10 mostly bound small adsorbates too strongly, with mean errors of 23% for atoms, radicals and CO on bare metals, 31% for other molecules there and 41% on bare conducting compounds. Against the RPA on its own structures, on Cu, Ru, Mo and TiN, r²SCAN+rVV10 bound molecules more strongly by 0.42 eV on average (44%, in 38 cases), and atoms and radicals by 0.45 eV (12%, in 17). rev-vdW-DF2 did so by 21% and 13%. In 70 random cases, two searches that were at least as thorough as this one differed by over 0.05 eV in five (by up to 1.2 eV, or about 50%), and in a sixth only one of them found a minimum with the molecule whole. So a lower structure is missed in a few per cent or more. In 25 cases, 1.3 to 2 times the area moved the energy by 0.02 eV on average (1%), and 0.19 at most. On ten metallic faces two more held layers moved CO's and O's energies by 0.06 eV on average (2%), and by 0.13 at most.", "adsorption_energy_eV": {"r²SCAN+rVV10": -1.29, "rev-vdW-DF2": -1.16, "vdW-DF2": -0.9}, "agreement": "The 3 functionals agree on the sign. They span 0.39 eV, or 30% of r²SCAN+rVV10's value.", "log10_of_the_desorption_rate_per_s": {"about": "Only an estimate, which takes the binding energy for the barrier. Its prefactor of 1e16 per second is assumed, and could be off by two or three powers of ten. Each 0.1 eV of error in the energy is about another, and r²SCAN+rVV10 mostly binds too strongly, so the true rate is probably higher, and may lie outside the range. A reaction may come first.", "150 °C": {"r²SCAN+rVV10": 1, "range_over_the_functionals": [1, 5]}, "300 °C": {"r²SCAN+rVV10": 5, "range_over_the_functionals": [5, 8]}}, "in_r²SCAN+rVV10": {"geometry": {"about": "A bond here is a distance within 0.4 Å of the sum of two covalent radii, or 0.3 Å with H.", "binding": "Its N is bonded to 1 W of the surface.", "bonds_to_the_surface": {"adsorbate N (which had bonds to 2 C) to surface W (which had 1 O among its neighbours)": {"ang": [2.3], "bond_index_ICOBI": [0.36]}}, "height_of_its_lowest_N_over_the_outermost_O_ang": 1.21, "its_most_changed_bonds_free_and_adsorbed_ang": {"C–N": [[1.334, 1.35], [1.334, 1.345]]}, "angles_free_and_adsorbed_deg": {"at its bonded N": [[117.1], [117.1]]}, "largest_move_in_the_slab_but_for_H_ang": {"W": 0.19}, "shortest_distance_to_its_periodic_images_ang": 7.21}, "parts_of_the_energy_eV": {"straining_the_slab": 0.29, "straining_the_adsorbate": 0.03, "joining_the_two_in_those_shapes": -1.61}, "rVV10's_term_within_the_whole_eV": -0.43, "bader_charges_e": {"net_on_the_adsorbate's_atoms": 0.06, "at_its_closest_bonds_before_and_after": {"adsorbate N (which had bonds to 2 C)": [-1.24, -1.32], "surface W (which had 1 O among its neighbours)": [0.38, 0.6]}}, "dipole_of_the_free_adsorbate_debye": 2.27, "work_function_clean_and_covered_eV": [5.13, 3.72], "d_band_centre_of_the_clean_site_from_the_fermi_level_eV": {"W": -0.18}, "other_relaxed_structures": [{"binding": "Its N is bonded to 2 W of the surface; 1 of its C is bonded to 1 W of the surface.", "closest_bonds": ["adsorbate N (which had bonds to 2 C) to surface W (which had 2 O among its neighbours), 2.15 Å", "adsorbate N (which had bonds to 2 C) to surface W (which had 1 O among its neighbours), 2.21 Å"], "energy_from_the_same_zero_eV": -1.04}], "structure": {"about": "In Å, from the slab's nearest atom, with z along the outward normal.", "cell_ang": [[10.951, 0.0, 0.0], [-3.65, 10.325, 0.0], [0.0, 0.0, 29.0]], "adsorbate": ["C -1.20 -0.21 4.94", "C -0.92 0.98 4.30", "C -0.57 0.96 2.96", "N -0.50 -0.18 2.24", "C -0.73 -1.33 2.89", "C -1.09 -1.39 4.22", "H -1.49 -0.22 5.99", "H -0.97 1.93 4.81", "H -0.31 1.88 2.45", "H -0.63 -2.24 2.31", "H -1.27 -2.36 4.67"], "nearest_atoms_of_the_slab": ["W 0.00 0.00 0.00", "O 0.56 3.46 1.02", "O 1.57 0.96 1.05", "W -1.70 -2.64 -0.15", "W -0.88 2.65 -0.21", "O -3.10 -1.71 1.02", "O -2.18 -4.29 1.02", "W 0.93 -2.53 -0.19", "W -2.62 -0.06 -0.14", "O 2.37 -1.70 1.03", "W 1.97 2.54 -0.14", "W -0.77 -5.22 -0.13", "O -4.01 0.87 1.02"]}}, "as_the_other_functionals_relaxed_it": {"rev-vdW-DF2": {"lattice_longer_by_percent": 0.3, "bond_from_its_N_to_W_ang": 2.3}, "vdW-DF2": {"lattice_longer_by_percent": 2.7, "bond_from_its_N_to_W_ang": 2.42}}, "orbital_levels_from_the_vacuum_eV": {"about": "An empty level within 1.2 eV of the vacuum is left out.", "r²SCAN+rVV10": {"free_adsorbate": {"highest_filled": -6.22, "lowest_empty": -1.66}}}, "runs_below": "They are those on the slab with its adsorbate, and any that ran out of memory. The references' had like inputs, and are left out with their warnings. The first steps were stopped after six on purpose, which the DFT code can call a failure.", "run_times": ["relaxations with a learned potential, and not DFT (83 atoms): 24 s on one shared H100.", "search for poses with the learned potential PET-MAD-S 1.6.0 and D3 (83 atoms): 1,112 s on 16 vCPUs (AMD EPYC).", "r²SCAN+rVV10 first steps from several poses in the DFT code, 3 runs (83 atoms): 1,176 to 2,345 s each on 8 vCPUs (Intel Xeon).", "r²SCAN+rVV10 relaxation, 4 runs (83 atoms): 180 to 1,828 s each on 8 vCPUs (AMD EPYC).", "r²SCAN+rVV10 single point, 2 runs (83 atoms): 269 to 638 s each on 16 vCPUs (AMD EPYC).", "run in the DFT code that needed more memory, 2 runs: 154 to 581 s each on 8 vCPUs (AMD EPYC, Intel Xeon).", "rev-vdW-DF2 relaxation (83 atoms): 933 s on 8 vCPUs (AMD EPYC).", "rev-vdW-DF2 single point (83 atoms): 96 s on 16 vCPUs (AMD EPYC).", "vdW-DF2 relaxation (83 atoms): 437 s on 16 vCPUs (AMD EPYC).", "vdW-DF2 single point (83 atoms): 121 s on 16 vCPUs (AMD EPYC)."]}